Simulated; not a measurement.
{"formula": "NiTiO3", "space_group": "R-3", "property": "the electronic and static permittivities, Born charges and optical vibrations at Γ", "method": {"name": "the dielectric response, starting from the crystal as relaxed in B3LYP", "program": "our DFT code", "run_in": "B3LYP", "as_run": ["Our DFT code calculated the response to a field and the vibrations at Γ by perturbation theory in B3LYP, for the relaxed crystal, in its magnetic order. The force constants come from a coarser k-mesh than usual, on which soft polar vibrations come out too soft."], "by_quantity": ["birefringence: B3LYP, of the electrons alone, at long wavelengths; in size", "refractive index: B3LYP, of the electrons alone, at long wavelengths"], "in_general": "Perturbation theory gives the electronic permittivity and, except in most magnets, the Born charges. Where it can't take the ground state's functional, another stands in. Harmonic vibrations give the ions' part. Against measurements, r²SCAN's electronic permittivity was typically 5% off (HSE06's 2%), at worst 31% high or 66% low, and the top frequency 3%. Across 120 crystals, r²SCAN's static permittivity was typically 4% off below 20, and 21% above. Our DFT code gives the electrons' response and force constants. A repeat uses VASP. Our own scripts take slopes where runs give only forces or Berry phases, impose symmetry and sum rules, find the modes, and apply Gonze and Lee's formulas."}, "notes": ["Our DFT code calculated the response to a field and the vibrations at Γ by perturbation theory in B3LYP, for the relaxed crystal, in its magnetic order. The force constants come from a coarser k-mesh than usual, on which soft polar vibrations come out too soft."], "values": {"electronic_permittivity": 5.27, "static_permittivity": 20.4, "refractive_index": 2.296, "birefringence": 0.155, "lowest_optical_vibration_at_Γ_in_cm⁻¹": 183, "highest_vibration_at_Γ_without_the_longitudinal_shift_in_cm⁻¹": 708, "highest_vibration_at_Γ_with_the_longitudinal_shift_in_cm⁻¹": 773}, "structure": {"cell": {"a": 5.062, "c": 13.937}, "sites": [["Ni", "6c", 0, 0, 0.1498], ["Ti", "6c", 0, 0, 0.3567], ["O", "18f", 0.0181, 0.7016, 0.2537]], "relaxed_in": "B3LYP", "starting_structure": "a measured one from the Crystallography Open Database"}, "notes_on_the_results": {"notes": ["Electronic permittivity ε∞, with the ions held: 5.51 in the plane of a and b and 4.80 along c, with a mean of 5.27. Well below the gap and above the vibrations, the mean gives a refractive index of 2.296, and the birefringence is 0.155, with the lower index for a field along c.", "Born charges in e, as means over directions: Ni +2.39, Ti +5.14 (principal values +3.83, +5.80 and +5.80), O −2.51 (principal values −3.80, −2.38 and −1.34).", "Static permittivity, with the ions free and the cell held: 23.2 in the plane of a and b and 14.8 along c, with a mean of 20.4. Of the 15.2 that the ions add to the mean, 8.06 comes from the vibration at 288 cm⁻¹ (kinetic energy 79% O and 13% Ni), 2.15 from that at 264 cm⁻¹ (55% Ni and 41% O) and 2.04 from that at 523 cm⁻¹ (87% O and 13% Ti). The lowest vibration that adds 0.1 or more is at 224 cm⁻¹ (48% Ni and 42% Ti), and adds 0.23. The polar vibrations' mean frequency, weighted by what each adds and taken over inverse squares, is 314 cm⁻¹.", "Optical vibrations at Γ, without the longitudinal shift, run from 183 to 708 cm⁻¹, and number 27. The lowest one's kinetic energy is 84% Ni and 16% Ti, and the highest one's 98% O. With the field that a long polar wave brings, the highest frequency in any direction is 773 cm⁻¹, and that vibration's kinetic energy is 69% O and 29% Ti."]}, "run_times": {"this_calculation": ["Our DFT code, B3LYP DFPT Γ-point phonons with their ground state (20 atoms, 25 k-points, spin-polarised): 36 min on 32 vCPUs (Intel Xeon).", "Our DFT code, B3LYP single point (20 atoms, 25 k-points, spin-polarised): 5.1 min on 16 vCPUs (Intel Xeon).", "Our DFT code, B3LYP DFPT permittivity and Born charges with their ground state (20 atoms, 25 k-points, spin-polarised): 7.7 min on 32 vCPUs (Intel Xeon).", "Together these used 25 vCPU-hours."]}}